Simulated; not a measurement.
{"formula": "Hf2Zr13", "space_group": "P-1", "property": "Bader charges", "method": {"name": "r²SCAN, with Bader's analysis of the density", "program": "our DFT code", "known_error": "In our tests on over 100 crystals, our DFT code's and VASP's mean charges of an element differed by 0.01 e in the median, and by about 0.3 e at most, in perchlorates, where our DFT code's match a calculation with all the electrons."}, "notes": ["Sites are numbered by element in the order of the structure's list, and are given only where an element's atoms differ by 0.05 e or more.", "A Bader charge is not an oxidation state: in a salt it's usually smaller, and in an alloy it also counts how the atoms share the space.", "Our own script averages the atoms' charges, and gives any maximum of the density on a bond between two like atoms of a non-metal or metalloid to those atoms.", "Electrons between the atoms, as in an electride, count as an atom's unless the density has a maximum there.", "The values leave out spin–orbit coupling."], "structure": {"cell": {"a": 6, "b": 7.794, "c": 8.113, "alpha": 68.72, "beta": 82.84, "gamma": 80.12}, "sites": [["Hf", "2i", 0.201, 0.7986, 0.4], ["Zr", "1a", 0, 0, 0], ["Zr", "2i", 0.0977, 0.4122, 0.6952], ["Zr", "2i", 0.133, 0.2013, 0.2668], ["Zr", "2i", 0.2351, 0.5892, 0.97], ["Zr", "2i", 0.3312, 0.0015, 0.6645], ["Zr", "2i", 0.4317, 0.4134, 0.3624], ["Zr", "2i", 0.4672, 0.2015, 0.9323]], "relaxed_in": "r²SCAN", "starting_structure": "a calculated one from the Alexandria database"}, "values": {"mean_charges_e": {"Hf": -1.0, "Zr": 0.15}, "charges_of_unlike_sites_e": {"Zr1": 0.7, "Zr2": 0.28, "Zr3": -0.39, "Zr4": 0.19, "Zr5": 0.72, "Zr6": 0.28, "Zr7": -0.44}, "mean_basin_volumes_Å3": {"Hf": 28.8, "Zr": 22.3}}, "ground_state": {"method": "r²SCAN", "program": "our DFT code", "energy_above_hull_meV_per_atom": 37, "magnetic_order": "none"}, "run_times": {"this_property": ["Our DFT code, r²SCAN single point with Bader charges (15 atoms, 294 k-points): 28 s on 16 vCPUs (AMD EPYC)."]}}